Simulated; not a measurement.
{"formula": "ScIr3B2", "space_group": "P6/mmm", "property": "surface energy and work function", "of": {"face": "(1 0 -1 0)", "terminations": ["half a plane of B, with 2 Ir at 0.80 Å beneath it as cut", "half a plane of B, with ScIr at 1.60 Å beneath it as cut"]}, "method": {"name": "r²SCAN on a slab", "program": "dft", "known_error": "In our r²SCAN tests on four faces of Fe and Ni, work functions were 0.25 to 1.0 eV too low, and Fe's mean surface energy matched measurement; other magnets' are untested."}, "notes": ["The slab was started in the crystal's magnetic order, and no other was tried at the face.", "The surface stress is rough: in our test on one face of a metal, it went from 0.8 to 1.9 N/m with the mesh and the thickness.", "The cut leaves half of one plane on each side, and a face that ends in a whole plane can have very different values.", "The cut breaks 24.9 Sc–Ir (3.13 Å), 18.7 Ir–B (2.16 Å), 15.6 Sc–B (3.20 Å) and 12.4 Ir–Ir (2.77 Å) bonds per nm², for the two new faces together.", "The slab's two sides differ, so its energy and stress are their means, and any pair of numbers is in the order of the terminations.", "The slab is bare and stoichiometric. A learned potential (PET-OMat) chose its cut and starting positions, from which r²SCAN relaxed it, with its middle held. A reconstruction may have been missed, and no other thickness was tried.", "The values leave out spin–orbit coupling.", "The remaining notes are on the crystal's structure and ground state.", "r²SCAN can give a metal moments that are too large, or that the real one lacks, and can choose the wrong order."], "caution": "Some of these results are doubtful; see the notes after them.", "values": {"mean_surface_energy_J_per_m2": 2.06, "work_function_eV": [5.3, 4.96], "mean_tensile_surface_stress_averaged_over_directions_N_per_m": 2.6, "outer_atoms_move_out_from_slab_middle_A": [{"B": -0.38}, {"B": -0.15}]}, "structure": {"cell": {"a": 5.54, "c": 2.901}, "sites": [["Sc", "1a", 0, 0, 0], ["Ir", "3g", 0.5, 0, 0.5], ["B", "2c", "1/3", "2/3", 0]], "relaxed_in": "r²SCAN", "starting_structure": "a calculated one from the Materials Project", "slab": {"atoms": 48, "thickness_A": 19.2, "surface_cell": {"a": 5.54, "b": 5.8, "gamma": 90.0}}}, "ground_state": {"method": "r²SCAN", "program": "dft", "energy_above_hull_meV_per_atom": 57, "magnetic_order": "antiferromagnetic", "kind_of_order_is_decided_in_this_method": false}, "notes_on_the_results": {"notes": ["Relaxing moves B atoms by up to 1.2 Å, so the values are of a face that has rearranged, and may no longer end as it was cut.", "Another cut of this face gives 2.3 J/m², as the mean of its two sides.", "Another cut of this face gives 2.31 J/m².", "The remaining notes are on the crystal's structure and ground state.", "The magnetic order is undecided, since the lowest states are too close to rank with confidence."]}, "run_times": {"this_property": ["The learned potential PET-OMat, first guess at the structure, which DFT may not use (12 atoms): 7 s on 4 vCPUs (Intel Xeon).", "The learned potential PET-OMat, screening and relaxations of candidate slabs, 3 runs (at most 96 atoms): from 44 s (1 face) to 3.3 min (10 faces) on 16 vCPUs (Intel Xeon), summing to 5.4 min.", "r²SCAN relaxation in a fixed cell, 9 runs (spin-polarised, cell with vacuum): from 76 s (24 atoms, 91 k-points, 5 steps) to 13 min (72 atoms, 20 k-points, 10 steps) on 16 vCPUs (AMD EPYC), summing to 60 min.", "r²SCAN single point, 13 runs: from 19 s (12 atoms, 1,380 k-points) to 4.4 min (48 atoms, 95 k-points, spin-polarised, cell with vacuum) on 16 vCPUs (AMD EPYC), summing to 21 min.", "Together these used 23 vCPU-hours.", "These runs were for 6 cuts of its faces together."]}}